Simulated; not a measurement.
{"formula": "V8Ga", "space_group": "Fmmm", "property": "optical response and colour of a metal", "method": {"name": "r²SCAN", "program": "dft", "known_error": "In our tests on 21 metals, its reflectance near 633 nm missed the measured one by 4 percentage points in the median, but by 19 to 28 in copper, TiN and AuAl₂, and in an earlier test by 38 in VN."}, "notes": ["The spectrum is that of independent particles, without local fields or spin–orbit coupling. The free electrons' damping isn't calculated, but taken as 0.1 eV. The transitions between bands are smeared by 0.1 eV, and their lifetimes, which would smooth peaks and dips, are left out.", "A reflectance is a flat surface's at normal incidence, and the colour is that of its mirror reflection in daylight. They and ε are means over polarisations. The film is free-standing and has that mean ε, and the sunlight is AM1.5G. The sphere is far smaller than the wavelength, and a value for a range is a mean over photon energy. The dip is the lowest clear local minimum from 390 to 750 nm, and its place is only rough.", "These are the figures of the magnetic order that is given, and can change much with that order. The plasma energy and colour can be far off if the moments are false. Its magnetic order, with its orbitals, has less symmetry than the structure, and so adds to any difference between polarisations. Domains, or warmth, would average that part out.", "The lowest plasmon is taken as the first energy at which ε₁ rises through zero with an ε₂ under 2, or under 5 if that zero is sharp. The strongest peak of energy loss can lie far higher. Over 8 eV ε₁ often grazes zero, so the plasmon can be many eV wide, and another zero could have counted. Its energy hasn't been tested against measurement.", "The remaining notes are on the crystal's structure and ground state.", "r²SCAN can give a metal moments that are too large, or that the real one lacks, and can choose the wrong order."], "caution": "The crystal's structure or ground state is in some doubt; see the notes after the results.", "structure": {"cell": {"a": 4.229, "b": 9.031, "c": 12.838}, "sites": [["V", "8h", 0, 0.3241, 0], ["V", "8i", 0, 0, 0.3388], ["V", "16m", 0, 0.1636, 0.1713], ["Ga", "4a", 0, 0, 0]], "relaxed_in": "r²SCAN", "starting_structure": "a calculated one from the Alexandria database"}, "values": {"unscreened_plasma_energy_of_free_electrons_eV": 2.59, "polarisation_of_plasmon_and_onset": "none, as they are those of the mean ε", "lowest_plasmon_eV": 19.63, "interband_onset_eV": null, "reflectance_percent": {"450 nm": 53, "550 nm": 54, "633 nm": 57, "650 nm": 58}, "permittivity_at_633_nm": {"ε1": 0.42, "ε2": 25}, "dip_in_reflectance": {"wavelength_nm": 500, "reflectance_percent": 52}, "interband_ε2": {"0.5 eV": 106, "0.75 eV": 69, "1 eV": 50, "1.25 eV": 40, "1.5 eV": 33, "2 eV": 24, "3 eV": 25, "5 eV": 8.1}, "colour_CIELAB": {"L*": 79, "a*": 2, "b*": 1, "C*": 3}, "sunlight_absorbed_by_an_opaque_piece_percent": 39, "daylight_through_a_10_nm_film_percent": 19, "width_of_hyperbolic_range_eV": null, "absorption_of_a_small_sphere_in_water_um2_per_um3": {"400 to 700 nm": 10, "700 to 1350 nm": 4.0}, "mean_interband_ε2_from_800_to_2500_nm": 56}, "ground_state": {"method": "r²SCAN", "program": "dft", "energy_above_hull_meV_per_atom": 41, "magnetic_order": "ferrimagnetic", "kind_of_order_is_decided_in_this_method": false}, "notes_on_the_results": {"notes": ["The mean ε₁ first rises through zero at 1.88 eV, but with an ε₂ of 26 that is too damped to count as a plasmon. The lowest zero that is sharp, or has little loss, is the plasmon at 19.63 eV.", "The mean ε₂ of the transitions between bands is already over 1 at 0.3 eV, the lowest energy that is looked at, so no onset is given. A clear window, in which it stays under 1 just above the plasmon, is looked for only where the plasmon lies under 5 eV.", "At 633 nm, by axis, ε is 2.0 + 28i along a, 0.68 + 24i along b and −1.4 + 22i along c.", "The absorption of a small sphere of it in water has no strong, clear peak between 0.5 and 5 eV, but rises to 50 μm² per μm³ by 5 eV. The sphere's plasmon needs ε₁ near −3.5 and a small ε₂.", "From 0.51 eV to 2.05 eV, ε₁ is negative for one polarisation and positive for another, and that is the widest of several such stretches. But to count as hyperbolic it has to be larger in size than ε₂ in both, and no such range is 0.05 eV wide. Within that stretch it comes nearest at 1.36 eV, where ε is 4.7 + 38i along a, −5.1 + 35i along b and −4.9 + 40i along c.", "The order of its spins splits polarisations that the structure makes alike, so its contrast between polarisations and any hyperbolic range may owe something to that order, and aren't given as values.", "The remaining notes are on the crystal's structure and ground state.", "Another structure of this formula, one from Alexandria in space group I4/mmm, lies 7 meV per atom below the crystal.", "The magnetic order is undecided, since the lowest states are too close to rank with confidence.", "In its magnetic order, a distortion strains the crystal by up to 0.9% and shifts atoms by up to 0.02 Å, which is averaged out in the structure that is given."]}, "run_times": {"this_property": ["r²SCAN single point with independent-particle optics (9 atoms, 768 k-points, 140 bands, k·p interpolation between the k-points, spin-polarised): 2.1 min on 16 vCPUs (Intel Xeon)."]}}